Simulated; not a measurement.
{"formula": "NbNiCu", "space_group": "Immm", "property": "optical response and colour of a metal", "method": {"name": "r²SCAN", "program": "dft", "known_error": "In our tests on 21 metals, its reflectance near 633 nm missed the measured one by 4 percentage points in the median, but by 19 to 28 in copper, TiN and AuAl₂, and in an earlier test by 38 in VN."}, "notes": ["The spectrum is that of independent particles, without local fields or spin–orbit coupling. The free electrons' damping isn't calculated, but taken as 0.1 eV. The transitions between bands are smeared by 0.1 eV, and their lifetimes, which would smooth peaks and dips, are left out.", "A reflectance is a flat surface's at normal incidence, and the colour is that of its mirror reflection in daylight. They and ε are means over polarisations. The film is free-standing and has that mean ε, and the sunlight is AM1.5G. The sphere is far smaller than the wavelength, and a value for a range is a mean over photon energy. The dip is the lowest clear local minimum from 390 to 750 nm, and its place is only rough.", "r²SCAN puts the filled d bands of Cu too high, so any transitions from them begin too low, in a true metal by some tenths of an eV.", "The lowest plasmon is taken as the first energy at which ε₁ rises through zero with an ε₂ under 2, or under 5 if that zero is sharp. The strongest peak of energy loss can lie far higher. Over 8 eV ε₁ often grazes zero, so the plasmon can be many eV wide, and another zero could have counted. Its energy hasn't been tested against measurement."], "structure": {"cell": {"a": 4.171, "b": 5.217, "c": 7.245}, "sites": [["Nb", "4g", 0, 0.2523, 0], ["Ni", "4i", 0, 0, 0.3326], ["Cu", "4j", 0.5, 0, 0.1661]], "relaxed_in": "r²SCAN", "starting_structure": "a calculated one from the Alexandria database"}, "values": {"unscreened_plasma_energy_of_free_electrons_eV": 5.46, "least_unscreened_plasma_energy_over_polarisations_eV": 5.13, "polarisation_of_plasmon_and_onset": "along b", "lowest_plasmon_eV": 14.76, "interband_onset_eV": null, "reflectance_percent": {"450 nm": 65, "550 nm": 59, "633 nm": 53, "650 nm": 53}, "permittivity_at_633_nm": {"ε1": 6.5, "ε2": 23}, "dip_in_reflectance": {"wavelength_nm": 640, "reflectance_percent": 53}, "interband_ε2": {"0.5 eV": 49, "0.75 eV": 31, "1 eV": 26, "1.25 eV": 29, "1.5 eV": 36, "2 eV": 24, "3 eV": 19, "5 eV": 8.7}, "colour_CIELAB": {"L*": 81, "a*": -3, "b*": -5, "C*": 6}, "sunlight_absorbed_by_an_opaque_piece_percent": 38, "daylight_through_a_10_nm_film_percent": 13, "width_of_hyperbolic_range_eV": 0.0, "absorption_of_a_small_sphere_in_water_um2_per_um3": {"400 to 700 nm": 9.4, "700 to 1350 nm": 4.4}, "mean_interband_ε2_from_800_to_2500_nm": 32}, "ground_state": {"method": "r²SCAN", "program": "dft", "energy_above_hull_meV_per_atom": 55, "magnetic_order": "none"}, "notes_on_the_results": {"notes": ["The free electrons' plasma energy is 5.46 eV (5.1 along a, 6.0 along b and 5.1 along c). The plasmon is given for light polarised along b, where the crystal conducts best. That polarisation's ε₁ first rises through zero at 1.88 eV, but with an ε₂ of 21 that is too damped to count as a plasmon. The lowest zero that is sharp, or has little loss, is the plasmon at 14.76 eV.", "Up to 8 eV, the mean ε₂ of the transitions between bands has local peaks of 36 at 1.5 eV and 34 at 2.3 eV. For light polarised along b, the ε₂ of the transitions between bands is already over 1 at 0.3 eV, the lowest energy that is looked at, so no onset is given. A clear window, in which it stays under 1 just above the plasmon, is looked for only where the plasmon lies under 5 eV.", "Between 0.5 and 5 eV, a small sphere of it in water absorbs with its most prominent peak at 1.88 eV, where its cross-section for each volume is 8.3 μm² per μm³ and ε is −0.17 + 21i for the polarisation that absorbs most. By 5 eV that cross-section has risen further, to 60. The sphere's plasmon needs ε₁ near −3.5 and a small ε₂.", "From 0.99 eV to 1.88 eV, ε₁ is negative for one polarisation and positive for another, and that is the widest of several such stretches. But to count as hyperbolic it has to be larger in size than ε₂ in both, and no such range is 0.05 eV wide. Within that stretch it comes nearest at 1.14 eV, where ε is 4.7 + 22i along a, −13 + 40i along b and 8.2 + 25i along c."]}, "run_times": {"this_property": ["r²SCAN single point with independent-particle optics (6 atoms, 756 k-points, 378-point k-mesh for the optics, 98 bands, k·p interpolation between the k-points): 85 s on 4 vCPUs (Intel Xeon)."]}}